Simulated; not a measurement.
{"formula": "RhPd4Pt5", "space_group": "P4/mmm", "property": "magnetic ground state among collinear orders", "method": {"name": "r²SCAN", "program": "dft", "known_error": "On metals with no moment on V to Ni or in an f shell in our tests, it told rightly whether a magnet has a net moment or is an antiferromagnet in 4 of 7, gave moments to 7 of 18 that have no magnetic order, and made weak magnets' moments several times too large. Its competing phases and elements may have used any of our builds. Put on one zero, their energies agreed within 0.13 meV per atom in nine of ten, but about one magnetic run in fifty ended in another state."}, "notes": ["The moments are spins alone, and a site's is that within a sphere whose radius is about 0.4 of its atom's shortest bond.", "A label such as Pd1 counts that element's sites, in the structure's order.", "The values with spin–orbit coupling rest on a further run, with no atom moved and the spins started along c. All the others leave it out.", "The magnetic orders were compared without spin–orbit coupling, which is strong on Rh, and can change which is lowest.", "r²SCAN can give a metal moments that are too large, or that the real one lacks, and can choose the wrong order."], "caution": "Some of these results are doubtful; see the notes after them.", "values": {"magnetic_order": "ferromagnetic", "kind_of_order_is_decided_in_this_method": true, "net_moment_μB_per_formula_unit": 3.65, "magnetisation_T": 0.28, "site_moments_μB": {"Rh": 1.08, "Pd1": 0.28, "Pd2": 0.27, "Pt1": 0.3, "Pt2": 0.4, "Pt3": 0.25}, "spin_polarisation_at_fermi_level_percent": -8, "with_spin_orbit": {"sizes_of_spin_moments_μB": {"Rh": 0.86, "Pd": 0.14, "Pt": {"from": 0.11, "to": 0.29}}, "net_spin_moment_μB_per_formula_unit": 2.26}, "without_it_on_the_same_k_points": {"sizes_of_spin_moments_μB": {"Rh": 1.11, "Pd": 0.31, "Pt": {"from": 0.3, "to": 0.41}}, "net_spin_moment_μB_per_formula_unit": 3.99}, "list_of_orders": [{"order": "parallel spins", "energy_meV_per_magnetic_atom": 0}, {"order": "spins opposed in all of the Pt2–Pt2 pairs at 15.85 Å", "energy_meV_per_magnetic_atom": 14.2}, {"order": "no moments", "energy_meV_per_magnetic_atom": 51}]}, "structure": {"cell": {"a": 2.759, "c": 19.704}, "sites": [["Rh", "1a", 0, 0, 0], ["Pd", "2g", 0, 0, 0.1986], ["Pd", "2g", 0, 0, 0.3998], ["Pt", "1d", 0.5, 0.5, 0.5], ["Pt", "2h", 0.5, 0.5, 0.097], ["Pt", "2h", 0.5, 0.5, 0.2996]], "relaxed_in": "r²SCAN", "starting_structure": "a calculated one from the Alexandria database"}, "ground_state": {"method": "r²SCAN", "program": "dft", "energy_above_hull_meV_per_atom": 2}, "notes_on_the_results": {"notes": ["By their coarse meshes of k-points, the list's energies can be several meV off.", "The polarisation is averaged over about 0.1 eV, and is negative since it favours the minority spin.", "This is the lowest state found from 15 collinear starts. The list's distances and energies, per Rh, are from rougher runs with fewer k-points, on the structure relaxed from parallel spins. With the full k-points, and relaxed only where that promised a gain, the best other state lies 7.8 meV per Rh higher. Most of the moment lies outside the spheres of the atoms that count as magnetic, so these energies aren't couplings between those atoms' spins."]}}